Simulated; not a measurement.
{"formula": "Cu2IrO6", "space_group": "Pnnm", "property": "band gap", "method": {"name": "HSE06, without phonons or spin–orbit coupling", "program": "dft", "known_error": "In our tests HSE06 closed several narrow gaps, of up to 0.3 eV, and an optical one of 0.75 eV. A zero can also be false where the real crystal has a lower symmetry."}, "notes": ["The calculation keeps the crystal's symmetry, so it could miss a gap that needs orbitals or charges to order, or atoms to pair.", "The remaining notes are on the crystal's structure and ground state.", "r²SCAN binds monovalent Cu in oxides too weakly against divalent Cu and the metal, by about 0.1 eV for each Cu atom in our test against measurement. So it makes Cu₂O unstable against CuO and Cu, though the real one is stable."], "caution": "The crystal's structure or ground state is in some doubt; see the notes after the results.", "structure": {"cell": {"a": 4.377, "b": 5.331, "c": 8.04}, "sites": [["Cu", "4e", 0, 0, 0.1823], ["Ir", "2c", 0, 0.5, 0], ["O", "4g", 0.2032, 0.1645, 0], ["O", "8h", 0.2446, 0.6491, 0.164]], "relaxed_in": "r²SCAN", "starting_structure": "a calculated one from the Alexandria database"}, "values": {"band_gap_eV": 0.0, "band_gap_with_spin_orbit_eV": null}, "ground_state": {"method": "r²SCAN", "program": "dft", "energy_above_hull_meV_per_atom": 118, "band_gap_eV": 0.0, "band_gap_with_spin_orbit_eV": 0.0, "magnetic_order": "none"}, "notes_on_the_results": {"notes": ["HSE06 with spin–orbit coupling wasn't run, since so plain a metal would have no gap with it either.", "The remaining notes are on the crystal's structure and ground state.", "By the formula's charges, there are holes on its Cu or its anions, which r²SCAN may spread too far. So the real crystal may have moments or a gap, as most other salts with such holes do in our calculations."]}, "run_times": {"this_property": ["HSE06 single point with band energies (18 atoms, 90 k-points, bands at 13 k-points): 2.6 min on 16 vCPUs (AMD EPYC).", "HSE06 single point (18 atoms, 90 k-points): 49 s on 16 vCPUs (AMD EPYC).", "Together these used 55 vCPU-minutes."]}}